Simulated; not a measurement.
{"material": "amorphous SiO₂/largely crystalline HfO₂ with an oxide layer of 50% Nb and 50% Sc, at 10.9×10¹⁴ cations/cm²", "family": "thinner and thicker dipole layers between amorphous silica and largely crystalline hafnia", "design": {"dopant": "Nb", "codopant": "Sc", "share": 50, "cations": 12}, "added_cations_1e14_per_cm2": {"Nb": 5.44, "Sc": 5.44}, "method": "Learned potentials made this structure. NEP89 quenched the two films, and PET-MAD relaxed them, and then, with every mass set to 25 u, melted the middle of the stack at 5000 K, held it at 3200 K for 4.5 ps, cooled it to 1400 K in 9 ps and then to 100 K, and relaxed it. r²SCAN at 500 eV (PAW, Γ point, dipole correction) then relaxed it for up to 12 steps, towards 0.12 eV/Å. Atoms tagged 0 stayed where the potentials put them, and those tagged 2 moved as one body. The undoped stacks' and crystalline oxides' values were calculated beforehand in the DFT code, with the same PAW files. A threshold shift is the vacuum step of a blank, which is the same stack with a layer of HfO₂, less this stack's. The blank's layer has as many cations as this one. What HSE06 adds to the blank is taken from a blank with eight. No cell was tested for whether bonds still join the silica to the hafnia.", "check_against_measurements": "At this dose the method failed its check. With La, Al and Y, mean shifts from the blank were 0.37 V off, where predicting no shift gives 0.29, though the three came out in the measured order. From the stack with no layer, which wasn't the check's zero, they were 0.20 V off. The measured values were interpolated or scaled from other doses, and the other elements and quantities are unchecked at this one. No measured shift was compared for Nb. Measured with Sc alone, in other stacks: −0.05 V for a whole film of its oxide, with fixed charge taken out (Adachi et al., ECS Transactions 11(4), 157, 2007).", "limits": "There is no silicon channel, gate metal or fixed charge, and the layer was put at the interface by hand. The potentials have no explicit long-range electrostatics. PET-MAD's energies favour large dipoles more than r²SCAN's do, so it probably exaggerates differences between layers. The slab's free faces can set its gap. The melt's height is fixed by an assumed volume for each oxide, which the added thickness mostly repeats.", "note": "This is one small glass. Its step scatters from glass to glass by 0.6 to 1.2 V, depending on the layer, so only the mean of many is a prediction. A state's shares are as the DFT code divides it among the atoms, and another division would give other shares.", "zero_of_the_shifts": "The blank only adds HfO₂ to HfO₂, which should shift nothing, yet its vacuum step lies 0.41 ± 0.05 V from that of the stack with no layer, for an unknown cause. So the zero of these shifts is unsure by about that much, and those from the blank were mostly more negative than the measured ones. This layer's mean shift is negative from the blank and positive from the stack with no layer, so the calculation doesn't show which way it moves a threshold.", "threshold_shift_of_all_cells_V": {"mean": -0.199, "standard_error": 0.065, "cells": 128, "mean_from_the_stack_with_no_layer": 0.211}, "r2SCAN": {"vacuum_step_hafnia_less_silica_eV": -1.333, "slab_gap_eV": 3.391, "highest_filled_state_shares": {"O": 0.95, "Si": 0.0, "Hf": 0.03, "Sc": 0.01, "Nb": 0.01}, "lowest_empty_state_shares": {"O": 0.31, "Si": 0.0, "Hf": 0.02, "Sc": 0.01, "Nb": 0.65}, "threshold_shift_V": 0.221, "largest_force_left_eV_per_angstrom": 0.105, "dopants": {"Nb": {"effective_coordination_number": 4.74, "oxygen_bond_angstrom": 1.93, "share_of_its_oxygens_on_Si": 0.08, "share_of_its_oxygens_on_Hf": 0.52}, "Sc": {"effective_coordination_number": 5.2, "oxygen_bond_angstrom": 2.087, "share_of_its_oxygens_on_Si": 0.16, "share_of_its_oxygens_on_Hf": 0.56}}, "Si_O_Si_bridges": 45, "oxygens_on_one_Si": 6, "O_O_bonds": 0}, "structure_from_the_learned_potentials": {"cell_angstrom": [10.5, 10.5, 31.0], "elements": "O O O Si O Si Si Si O O O O O O Si O Si Si O O O O O O Si O Si O O Si Si Si O Si O O O Si Si O O O O O O O O Si O O O Si O Si O O O O O O Si O Si O Si O Si O Si O Si O O O O O O O Hf O O O O O O Hf Hf Hf O Hf O Hf O O Hf O O O O O O O O O O Hf O O Hf O O O O Hf O Hf Hf O O O O Hf O Hf O O Hf O O O Hf Hf O O Hf Hf Hf Hf O Hf Hf O O Hf Sc O O Nb Nb O O O O Sc O O Nb O Sc O O Nb O O O O Sc Nb Nb O Sc O O O O O O Sc O O", "tags": "101000111111111001111000110001010101111100111011101011100000001001110000112112112122122211111222121211211222112211112222212112211111212222212221111111111111111111111111111111111111", "positions_angstrom": [[4.515, 10.059, 12.303], [4.009, 0.845, 5.951], [3.164, 2.665, 15.818], [4.506, 9.771, 6.066], [3.148, 3.468, 6.418], [2.521, 4.906, 7.015], [3.453, 4.957, 9.956], [8.8, 3.002, 9.388], [2.802, 8.645, 10.94], [7.385, 6.362, 10.717], [1.924, 10.405, 12.724], [2.409, 5.946, 10.656], [4.166, 5.608, 14.428], [6.687, 6.154, 13.268], [5.724, 2.448, 12.564], [4.399, 2.02, 8.311], [7.486, 9.611, 6.257], [4.04, 2.005, 9.967], [7.391, 2.584, 12.685], [3.088, 0.745, 10.415], [7.212, 9.673, 12.203], [7.993, 0.663, 6.116], [10.472, 0.589, 6.501], [8.596, 8.468, 5.843], [5.76, 9.358, 11.547], [5.421, 7.771, 11.562], [9.773, 7.464, 6.399], [3.448, 8.718, 5.355], [9.188, 4.302, 8.528], [3.044, 10.107, 11.584], [3.411, 1.947, 7.014], [7.952, 6.258, 12.238], [0.634, 7.739, 5.51], [0.535, 0.184, 13.504], [2.069, 1.305, 7.672], [5.021, 0.162, 17.499], [1.604, 7.115, 12.8], [8.723, 9.114, 11.908], [8.294, 3.416, 11.617], [7.436, 3.433, 10.192], [2.666, 6.396, 6.307], [0.243, 10.16, 8.896], [8.908, 9.027, 10.285], [3.229, 3.386, 10.279], [0.68, 1.764, 13.962], [9.349, 5.873, 6.326], [5.804, 9.84, 9.99], [1.841, 7.346, 11.247], [8.745, 4.843, 12.233], [8.902, 1.745, 8.394], [5.262, 1.949, 11.078], [9.834, 4.478, 7.04], [4.939, 5.383, 10.421], [5.551, 5.122, 13.755], [9.59, 2.74, 10.835], [1.863, 9.152, 7.195], [10.144, 7.732, 7.976], [6.03, 9.548, 5.484], [9.42, 3.087, 6.235], [0.948, 4.583, 7.189], [9.185, 1.55, 6.794], [3.348, 5.159, 8.372], [5.838, 6.695, 10.416], [7.209, 9.273, 7.82], [2.166, 7.961, 6.081], [6.119, 4.364, 15.084], [10.207, 8.664, 9.343], [4.899, 9.833, 20.091], [1.078, 0.036, 7.556], [4.611, 9.432, 7.664], [5.838, 8.989, 8.618], [5.655, 7.423, 9.007], [4.434, 5.993, 20.477], [0.515, 7.287, 21.822], [1.662, 4.376, 25.593], [5.732, 4.23, 22.043], [8.011, 0.928, 21.794], [4.101, 0.867, 25.643], [1.585, 2.673, 21.454], [8.31, 5.206, 21.479], [1.698, 2.629, 23.636], [2.056, 8.061, 18.102], [1.661, 0.876, 25.589], [6.914, 7.87, 25.594], [3.757, 4.068, 18.525], [5.539, 4.37, 24.12], [0.291, 4.372, 24.117], [8.207, 6.119, 25.217], [0.475, 4.441, 21.94], [10.003, 3.042, 18.299], [7.704, 9.928, 17.08], [2.674, 6.219, 21.726], [8.453, 1.362, 15.244], [4.104, 4.369, 25.644], [5.539, 0.868, 24.121], [9.352, 0.872, 25.645], [0.489, 4.188, 16.806], [1.7, 9.62, 23.635], [2.393, 10.025, 19.758], [9.355, 4.371, 25.643], [7.606, 9.995, 19.691], [2.89, 8.251, 21.494], [9.67, 2.623, 23.827], [10.179, 4.784, 19.293], [2.892, 5.666, 16.641], [8.205, 9.618, 25.219], [9.675, 9.624, 23.83], [4.422, 2.618, 23.83], [7.284, 2.898, 21.381], [3.006, 4.196, 21.536], [6.949, 6.121, 23.634], [9.673, 6.121, 23.824], [1.901, 6.245, 19.895], [4.425, 4.409, 16.36], [5.918, 7.98, 21.99], [3.458, 6.247, 18.466], [8.204, 2.62, 25.22], [4.424, 9.618, 23.827], [6.95, 9.615, 23.636], [6.914, 4.373, 25.59], [1.663, 7.869, 25.587], [1.141, 8.315, 20.065], [1.7, 6.117, 23.631], [9.566, 0.872, 20.483], [8.827, 1.311, 18.205], [4.424, 6.118, 23.827], [0.288, 0.874, 24.12], [5.323, 0.635, 22.118], [0.427, 1.023, 21.995], [7.237, 7.072, 19.615], [3.535, 10.247, 21.482], [4.542, 3.612, 20.27], [9.355, 7.869, 25.64], [8.795, 2.79, 20.167], [0.291, 7.87, 24.115], [5.542, 7.868, 24.12], [2.955, 6.118, 25.216], [2.954, 2.62, 25.218], [4.104, 7.868, 25.644], [6.64, 9.832, 21.427], [2.955, 9.617, 25.218], [6.947, 2.619, 23.637], [6.911, 0.869, 25.59], [6.423, 6.14, 21.205], [7.181, 5.529, 18.25], [4.543, 7.955, 18.228], [8.901, 4.797, 14.908], [9.733, 5.622, 16.263], [9.974, 5.74, 20.829], [2.667, 8.206, 15.138], [10.167, 9.624, 19.868], [10.159, 9.16, 17.243], [6.468, 4.476, 19.799], [7.644, 3.173, 15.582], [8.808, 7.6, 12.556], [5.408, 5.686, 17.474], [9.276, 0.295, 16.522], [2.62, 10.254, 16.841], [6.697, 0.9, 18.377], [6.009, 2.06, 20.025], [5.22, 3.995, 12.653], [1.443, 8.835, 16.289], [8.373, 4.016, 17.322], [8.536, 6.74, 17.199], [0.504, 6.926, 15.73], [5.275, 1.653, 13.9], [8.608, 8.46, 18.601], [1.302, 2.905, 15.38], [3.727, 9.564, 18.382], [9.796, 10.136, 12.6], [2.202, 6.335, 14.488], [0.334, 9.982, 14.992], [0.543, 7.738, 10.361], [9.919, 7.232, 19.574], [0.263, 1.76, 16.726], [1.39, 4.4, 14.4], [3.28, 1.746, 20.98], [4.693, 1.251, 15.748], [0.685, 2.156, 19.703], [5.959, 2.423, 16.715]]}, "structure_after_r2SCAN": {"cell_angstrom": [10.5, 10.5, 31.0], "elements": "O O O Si O Si Si Si O O O O O O Si O Si Si O O O O O O Si O Si O O Si Si Si O Si O O O Si Si O O O O O O O O Si O O O Si O Si O O O O O O Si O Si O Si O Si O Si O Si O O O O O O O Hf O O O O O O Hf Hf Hf O Hf O Hf O O Hf O O O O O O O O O O Hf O O Hf O O O O Hf O Hf Hf O O O O Hf O Hf O O Hf O O O Hf Hf O O Hf Hf Hf Hf O Hf Hf O O Hf Sc O O Nb Nb O O O O Sc O O Nb O Sc O O Nb O O O O Sc Nb Nb O Sc O O O O O O Sc O O", "tags": "101000111111111001111000110001010101111100111011101011100000001001110000112112112122122211111222121211211222112211112222212112211111212222212221111111111111111111111111111111111111", "positions_angstrom": [[4.498, 10.02, 12.279], [4.009, 0.845, 5.951], [3.197, 2.647, 15.684], [4.506, 9.771, 6.066], [3.148, 3.468, 6.418], [2.521, 4.906, 7.015], [3.451, 4.937, 9.954], [8.817, 2.998, 9.384], [2.842, 8.599, 10.85], [7.391, 6.344, 10.672], [1.909, 10.339, 12.609], [2.387, 5.904, 10.649], [4.184, 5.563, 14.318], [6.71, 6.136, 13.214], [5.767, 2.411, 12.517], [4.399, 2.02, 8.311], [7.486, 9.611, 6.257], [4.056, 1.988, 9.955], [7.435, 2.56, 12.677], [3.109, 0.716, 10.364], [7.205, 9.652, 12.196], [7.993, 0.663, 6.116], [10.472, 0.589, 6.501], [8.596, 8.468, 5.843], [5.758, 9.333, 11.543], [5.435, 7.747, 11.561], [9.773, 7.464, 6.399], [3.448, 8.718, 5.355], [9.188, 4.302, 8.528], [3.057, 10.058, 11.508], [3.411, 1.947, 7.014], [7.973, 6.244, 12.186], [0.634, 7.739, 5.51], [0.547, 0.164, 13.397], [2.069, 1.305, 7.672], [5.14, 0.116, 17.382], [1.598, 7.144, 12.752], [8.71, 9.101, 11.871], [8.329, 3.398, 11.605], [7.453, 3.419, 10.194], [2.666, 6.396, 6.307], [0.243, 10.16, 8.896], [8.884, 9.007, 10.251], [3.245, 3.366, 10.281], [0.694, 1.738, 13.829], [9.349, 5.873, 6.326], [5.806, 9.828, 9.992], [1.851, 7.332, 11.2], [8.773, 4.838, 12.184], [8.902, 1.745, 8.394], [5.296, 1.907, 11.039], [9.834, 4.478, 7.04], [4.932, 5.377, 10.415], [5.578, 5.093, 13.677], [9.62, 2.733, 10.817], [1.863, 9.152, 7.195], [10.144, 7.732, 7.976], [6.03, 9.548, 5.484], [9.42, 3.087, 6.235], [0.948, 4.583, 7.189], [9.185, 1.55, 6.794], [3.348, 5.159, 8.372], [5.84, 6.682, 10.404], [7.209, 9.273, 7.82], [2.166, 7.961, 6.081], [6.15, 4.34, 14.999], [10.2, 8.665, 9.332], [4.951, 9.839, 19.954], [1.078, 0.036, 7.556], [4.611, 9.432, 7.664], [5.838, 8.989, 8.618], [5.655, 7.423, 9.007], [4.489, 6.012, 20.353], [0.542, 7.312, 21.661], [1.722, 4.419, 25.441], [5.792, 4.251, 21.894], [8.072, 0.958, 21.657], [4.16, 0.91, 25.491], [1.644, 2.708, 21.309], [8.369, 5.202, 21.341], [1.757, 2.672, 23.484], [2.149, 8.071, 17.961], [1.72, 0.919, 25.437], [6.973, 7.913, 25.442], [3.821, 4.058, 18.407], [5.598, 4.413, 23.968], [0.35, 4.416, 23.965], [8.266, 6.162, 25.065], [0.552, 4.496, 21.76], [10.048, 3.03, 18.156], [7.802, 9.894, 16.964], [2.716, 6.226, 21.575], [8.516, 1.326, 15.139], [4.163, 4.412, 25.492], [5.598, 0.911, 23.969], [9.411, 0.915, 25.493], [0.55, 4.161, 16.678], [1.759, 9.664, 23.483], [2.458, 10.054, 19.581], [9.414, 4.414, 25.491], [7.657, 10.001, 19.556], [2.918, 8.277, 21.324], [9.729, 2.667, 23.675], [10.17, 4.809, 19.103], [2.934, 5.636, 16.535], [8.264, 9.662, 25.067], [9.734, 9.667, 23.678], [4.481, 2.662, 23.678], [7.357, 2.925, 21.232], [3.078, 4.212, 21.415], [7.008, 6.164, 23.482], [9.732, 6.164, 23.672], [1.95, 6.251, 19.75], [4.467, 4.361, 16.268], [5.993, 8.008, 21.841], [3.52, 6.245, 18.332], [8.263, 2.664, 25.068], [4.483, 9.661, 23.675], [7.009, 9.658, 23.484], [6.973, 4.416, 25.438], [1.722, 7.912, 25.435], [1.203, 8.34, 19.91], [1.759, 6.16, 23.479], [9.627, 0.888, 20.348], [8.925, 1.267, 18.092], [4.483, 6.162, 23.675], [0.347, 0.917, 23.968], [5.366, 0.661, 21.973], [0.497, 1.061, 21.852], [7.346, 7.054, 19.484], [3.582, 10.267, 21.321], [4.603, 3.604, 20.153], [9.414, 7.912, 25.488], [8.833, 2.794, 19.995], [0.35, 7.913, 23.963], [5.601, 7.911, 23.968], [3.014, 6.161, 25.064], [3.013, 2.663, 25.066], [4.163, 7.911, 25.492], [6.689, 9.868, 21.282], [3.014, 9.66, 25.066], [7.006, 2.662, 23.485], [6.97, 0.912, 25.438], [6.479, 6.159, 21.057], [7.24, 5.505, 18.101], [4.625, 7.944, 18.116], [8.943, 4.756, 14.793], [9.786, 5.592, 16.132], [10.013, 5.772, 20.645], [2.765, 8.143, 15.034], [10.209, 9.627, 19.77], [10.263, 9.15, 17.14], [6.508, 4.487, 19.652], [7.666, 3.122, 15.45], [8.816, 7.591, 12.516], [5.454, 5.666, 17.342], [9.364, 0.261, 16.396], [2.76, 10.233, 16.641], [6.782, 0.912, 18.244], [6.074, 2.062, 19.894], [5.274, 3.958, 12.578], [1.53, 8.801, 16.148], [8.413, 3.979, 17.178], [8.591, 6.717, 17.053], [0.556, 6.914, 15.624], [5.312, 1.609, 13.838], [8.664, 8.458, 18.461], [1.337, 2.882, 15.241], [3.807, 9.55, 18.238], [9.779, 10.135, 12.533], [2.242, 6.288, 14.388], [0.396, 9.938, 14.873], [0.548, 7.746, 10.338], [10.026, 7.245, 19.378], [0.331, 1.739, 16.591], [1.379, 4.382, 14.269], [3.324, 1.765, 20.816], [4.686, 1.183, 15.667], [0.736, 2.195, 19.573], [5.981, 2.388, 16.599]]}, "run_times": ["melt and quench of 2 cells with the learned potential PET-MAD, 64 runs (180 atoms): 2,268 to 5,567 s each on 4 vCPUs (AMD EPYC, Intel Xeon).", "r²SCAN relaxation, 128 runs (180 atoms): 93 to 1,139 s each on 16 vCPUs (AMD EPYC, Intel Xeon).", "HSE06 single point, 4 runs (180 atoms): 490 to 1,133 s each on 16 vCPUs (AMD EPYC, Intel Xeon)."]}